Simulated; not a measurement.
{"formula": "SrMg2Pd3", "space_group": "P6/mmm", "property": "electric field gradients and quadrupole couplings", "method": {"name": "r²SCAN", "program": "our DFT code", "known_error": "In our tests on 74 crystals, 83 quadrupole couplings of various elements lay typically 10% from the measured ones, and within 25% four times in five, though small ones can be far off."}, "notes": ["The gradients are for atoms at rest. Vzz is the tensor's principal value of largest size. A coupling is the size of eQVzz/h, for the isotope's tabulated quadrupole moment Q (Stone, IAEA, INDC(NDS)-0833, 2021).", "The gradient at Pd is what is left of large parts that cancel. In our repeats of gradients over 0.3 × 10²¹ V/m² that passed our other checks, our DFT code's and VASP's sizes differed by over a quarter at 3 of 36 sites of Pd and 12 of 55 of Pt."], "caution": "Some of these results are doubtful; see the notes after them.", "structure": {"cell": {"a": 5.828, "c": 4.066}, "sites": [["Sr", "1a", 0, 0, 0], ["Mg", "2c", "1/3", "2/3", 0], ["Pd", "3g", 0.5, 0, 0.5]], "relaxed_in": "r²SCAN", "starting_structure": "a calculated one from the Alexandria database"}, "values": {"sites": {"Sr": {"Vzz_1e21_V_per_m2": 1.4, "asymmetry": 0.0, "isotope": "87Sr", "quadrupole_coupling_size_MHz": 10.3, "highest_NQR_line_MHz": 1.72}, "Mg": {"Vzz_1e21_V_per_m2": -2.06, "asymmetry": 0.0, "Vzz_axis": "along c", "isotope": "25Mg", "quadrupole_coupling_size_MHz": 9.89, "highest_NQR_line_MHz": 2.97}, "Pd": {"Vzz_1e21_V_per_m2": -10.1, "asymmetry": 0.88, "isotope": "105Pd", "quadrupole_coupling_size_MHz": 161, "highest_NQR_line_MHz": 43.3}}}, "ground_state": {"method": "r²SCAN", "program": "our DFT code", "energy_above_hull_meV_per_atom": 74, "magnetic_order": "none"}, "notes_on_the_results": {"notes": ["At Sr and Pd, a coarser mesh of k-points may change the gradient by up to a quarter, or by 0.04 × 10²¹ V/m² where it is small.", "Where the asymmetry is near 1, Vzz's sign and axis say little."]}, "run_times": {"this_property": ["Our DFT code, r²SCAN single point with electric field gradients, 2 runs (6 atoms): 35 s (1,936 k-points) and 57 s (3,920 k-points) on 4 vCPUs (Intel Xeon)."]}}